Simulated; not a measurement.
{"formula": "Ba2InTaO6", "space_group": "Fm-3m", "property": "vacancy", "of": {"defect": "In vacancy", "charge": 0}, "method": {"name": "r²SCAN supercell, relaxed in a fixed cell", "program": "dft", "known_error": "In 25 pure metals the vacancy's energy was 0.3 eV from the measured one on average and up to 1.1 eV off, and five vacancies other than O's in compounds with a gap were 0.2 to 1.1 eV too low; no alloy or metallic compound was checked, and of magnetic compounds only two oxides, whose O vacancies were 0.3 and 0.9 eV too high."}, "notes": ["Only the neutral defect was calculated, though in a crystal with a gap a charged one may cost less.", "The values leave out spin–orbit coupling.", "The remaining notes are on the crystal's structure and ground state.", "In a wide-gap oxide of Ti, V, Nb, Ta, Mo or W, the gap in r²SCAN is typically 0 to 15% below the measured edge of absorption, by our tests."], "structure": {"cell": {"a": 8.305}, "sites": [["Ba", "8c", 0.25, 0.25, 0.25], ["In", "4a", 0, 0, 0], ["Ta", "4b", 0.5, 0.5, 0.5], ["O", "24e", 0.2604, 0, 0]], "relaxed_in": "r²SCAN", "starting_structure": "a calculated one from the Materials Project"}, "values": {"formation_energy_with_its_atom_put_in_its_element_eV": null, "element_as": null, "change_of_net_moment_muB": null}, "ground_state": {"method": "r²SCAN", "program": "dft", "energy_above_hull_meV_per_atom": 0, "magnetic_order": "none"}, "notes_on_the_results": {"notes": ["Its energy isn't settled. One Ba lies 6.9 Å away, about as far as the supercell reaches, yet its bond to one O, which is 4.6 Å from the defect, goes from 2.94 to 3.24 Å. So the distortion may be that of the defect and its copies together, and a lone one's may differ. In a supercell of 60 atoms that repeats every 10.2 Å, the calculation gave 8.44 eV for the vacancy, against tetragonal In (space group I4/mmm). The cell's net moment changed by 1.00 μB. A lone vacancy's energy in this crystal may be very different, so nothing here counts as a value. A learned potential (PET-OMat) gave DFT its first guess. Two further starting structures for DFT had a new bond between two of the vacancy's anions, or one anion moved into the empty site. Those gave no clearly lower form."]}, "run_times": {"this_property": ["The learned potential PET-OMat, relaxations of a supercell with a vacancy (59 atoms, 1 defect position): 30 s on 16 vCPUs (Intel Xeon).", "r²SCAN relaxation in a fixed cell, 9 runs (8 k-points): from 15 s (59 atoms, 5 steps) to 2.0 min (59 atoms, spin-polarised, 7 steps) on 16 vCPUs, summing to 8.0 min.", "r²SCAN single point, 10 runs (59 atoms, spin-polarised): from 11 s to 79 s (both of those: 8 k-points) on 16 vCPUs, summing to 7.2 min.", "r²SCAN single point, 2 runs (10 atoms): 8 s (48 k-points) and 8 s (162 k-points) on 4 vCPUs (AMD EPYC).", "Together these used 4.2 vCPU-hours.", "Its runs, timed or not, include those on the perfect crystal, but not any shared ones behind its element's energy."]}}